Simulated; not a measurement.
{"formula": "Cs3HS2O8", "space_group": "C2/m", "property": "elastic stiffness", "method": {"name": "r²SCAN, from the stresses under strains of about 1% with the atoms relaxed, at 0 K", "program": "dft", "known_error": "In our tests of r²SCAN on semiconductors and insulators without moments, the bulk modulus was typically 6% from the measured one (167 crystals), and the shear modulus 4%, mostly too high (57)."}, "notes": ["The constants are the independent ones, in Voigt's notation, with x along a and y in the plane of a and b.", "The first three moduli are a polycrystal's, as Hill's means of Reuss's and Voigt's bounds, and they give the sound speeds and the Debye temperature. The hydrostatic bulk modulus is a single crystal's, in the limit of zero pressure. The minimum conductivity is Cahill's estimate of what vibrations alone would carry in the same solid fully disordered, at high temperature, and isn't the crystal's.", "An elastically stable crystal can still have unstable vibrations.", "The remaining notes are on the crystal's structure and ground state.", "The gap in r²SCAN is typically 20 to 30% too narrow, by our tests."], "structure": {"cell": {"a": 10.587, "b": 6.238, "c": 8.239, "beta": 111.2}, "sites": [["Cs", "2a", 0, 0, 0], ["Cs", "4i", 0.1974, 0, 0.613], ["H", "2b", 0, 0.5, 0], ["S", "4i", 0.4308, 0, 0.233], ["O", "4i", 0.3012, 0, 0.2589], ["O", "4i", 0.3978, 0, 0.0341], ["O", "8j", 0.0106, 0.3052, 0.3027]], "relaxed_in": "r²SCAN", "starting_structure": "a calculated one, made by putting other elements into a structure from the Materials Project or the Crystallography Open Database and relaxing it with the learned potential PET-OMat"}, "values": {"bulk_modulus_GPa": 23.1, "shear_modulus_GPa": 10.5, "young_modulus_GPa": 27.4, "poisson_ratio": 0.3, "elastically_stable": true, "elastic_constants_GPa": {"C11": 36.9, "C12": 18.4, "C13": 14.8, "C22": 48.3, "C23": 15.4, "C33": 31.7, "C44": 12.2, "C55": 12.6, "C66": 12.2, "C15": 9.4, "C25": -3.8, "C35": -1.0, "C46": -4.3}, "density_g_per_cm3": 3.87, "hydrostatic_bulk_modulus_GPa": 22.4, "bulk_modulus_bounds_GPa": [22.4, 23.8], "shear_modulus_bounds_GPa": [9.1, 12.0], "universal_anisotropy_index": 1.6, "bulk_over_shear_modulus": 2.19, "young_moduli_along_x_y_z_GPa": [17.5, 31.4, 23.0], "linear_compressibilities_along_x_y_z_per_TPa": [18.8, 6.59, 19.3], "longitudinal_sound_speed_km_per_s": 3.1, "transverse_sound_speed_km_per_s": 1.65, "mean_sound_speed_km_per_s": 1.84, "debye_temperature_K": 209, "minimum_lattice_thermal_conductivity_W_per_m_K": 0.52}, "ground_state": {"method": "r²SCAN", "program": "dft", "energy_above_hull_meV_per_atom": 2, "magnetic_order": "none"}, "run_times": {"this_property": ["r²SCAN relaxation in a fixed cell for the elastic constants, 9 runs (14 atoms, 75 k-points): from 8 s (2 steps) to 20 s (6 steps) on 16 vCPUs (Intel Xeon), summing to 2.2 min."]}}